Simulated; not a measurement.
{"material": "amorphous SiO₂/largely crystalline HfO₂ with an oxide layer of 75% Ge and 25% Ce", "family": "dipole layers between amorphous silica and largely crystalline hafnia", "design": {"dopant": "Ge", "codopant": "Ce", "share": 25}, "added_cations_1e14_per_cm2": {"Ce": 1.81, "Ge": 5.44}, "method": "Learned potentials made this structure. NEP89 quenched the two films, and PET-MAD relaxed them, and then, with every mass set to 25 u, melted the middle of the stack at 5000 K, held it at 3200 K for 4.5 ps, cooled it to 1400 K in 9 ps and then to 100 K, and relaxed it. r²SCAN at 500 eV (PAW, Γ point, dipole correction) then relaxed it for up to 12 steps, towards 0.12 eV/Å. Atoms tagged 0 stayed where the potentials put them, and those tagged 2 moved as one body. The undoped stacks' and crystalline oxides' values were calculated beforehand in the DFT code, with the same PAW files. A threshold shift is the vacuum step of a blank, which is the same stack with a layer of HfO₂, less this stack's.", "check_against_measurements": "This method missed its check: for six elements, differences between mean shifts were 0.32 V off, where 0.25 was allowed and predicting no change gives 0.44. That supports a large change's direction, and not its size. The other quantities are unchecked. No measured shift was compared for Ce. No measured shift was compared for Ge.", "limits": "There is no silicon channel, gate metal or fixed charge, and the layer was put at the interface by hand. The potentials have no explicit long-range electrostatics. PET-MAD's energies favour large dipoles more than r²SCAN's do, so it probably exaggerates differences between layers. The slab's free faces can set its gap. The melt's height is fixed by an assumed volume for each oxide, which the added thickness mostly repeats.", "note": "This is one small glass. Its step scatters from glass to glass by 0.6 to 1.2 V, depending on the layer, so only the mean of many is a prediction. A state's shares are as the DFT code divides it among the atoms, and another division would give other shares.", "zero_of_the_shifts": "The blank only adds HfO₂ to HfO₂, which should shift nothing, yet its vacuum step lies 0.26 ± 0.05 V from that of the stack with no layer, for an unknown cause. So the zero of these shifts is unsure by about that much, and those from the blank were mostly more negative than the measured ones.", "threshold_shift_of_all_cells_V": {"mean": -0.281, "standard_error": 0.07, "cells": 121, "mean_from_the_stack_with_no_layer": -0.006}, "r2SCAN": {"vacuum_step_hafnia_less_silica_eV": -0.566, "slab_gap_eV": 0.959, "highest_filled_state_shares": {"O": 0.96, "Si": 0.0, "Hf": 0.04, "Ge": 0.0, "Ce": 0.0}, "lowest_empty_state_shares": {"O": 0.03, "Si": 0.0, "Hf": 0.0, "Ge": 0.0, "Ce": 0.96}, "threshold_shift_V": -0.856, "largest_force_left_eV_per_angstrom": 0.263, "dopants": {"Ce": {"effective_coordination_number": 4.01, "oxygen_bond_angstrom": 2.135, "share_of_its_oxygens_on_Si": 0.33, "share_of_its_oxygens_on_Hf": 0.44}, "Ge": {"effective_coordination_number": 4.14, "oxygen_bond_angstrom": 1.772, "share_of_its_oxygens_on_Si": 0.43, "share_of_its_oxygens_on_Hf": 0.43}}, "Si_O_Si_bridges": 35, "oxygens_on_one_Si": 26, "O_O_bonds": 0}, "structure_from_the_learned_potentials": {"cell_angstrom": [10.5, 10.5, 29.0], "elements": "O O Si O O O O O O Si Si O Si Si Si O O O Si O O O Si O O O Si Si O O Si O O O Si O Si O O Si O O O O O Si O Si O Si Si O O Si Si Si O O O O O Si O O O O Si Si O O O O Hf Hf O Hf O O Hf O Hf O O Hf Hf O Hf O Hf O O O O O O Hf O O O O O Hf O Hf O O Hf Hf O O Hf O O O O O O O O O Hf O O O O Hf O O Hf Hf Hf O O Hf O Hf Hf O O O O O Hf O O O O O O O Ge Ce O O O Ce Ge O O O Ge O O Ge Ge O Ge O", "tags": "100001000111110101000100000111101001000111011101100111001001000100101010111212121111222121222211111122111121212122212122121122121111222222221122111111111111111111111111", "positions_angstrom": [[5.261, 4.391, 10.036], [2.27, 1.735, 8.261], [4.449, 5.534, 6.063], [8.019, 7.15, 5.071], [8.524, 3.012, 6.295], [1.193, 4.288, 10.158], [5.318, 6.712, 5.322], [0.569, 9.319, 8.511], [6.514, 10.289, 7.561], [2.776, 0.709, 9.464], [2.898, 5.969, 13.846], [5.976, 8.766, 9.76], [1.502, 3.503, 17.753], [0.478, 10.092, 11.39], [6.81, 8.898, 8.378], [5.682, 8.636, 12.45], [5.598, 1.404, 5.698], [8.353, 9.006, 8.981], [6.651, 0.181, 5.963], [6.735, 7.722, 7.269], [9.37, 0.597, 7.714], [0.958, 9.765, 12.901], [8.494, 4.187, 7.408], [1.124, 5.967, 8.186], [9.398, 8.479, 6.762], [2.342, 7.92, 7.04], [1.857, 1.486, 6.673], [0.14, 4.913, 9.1], [3.932, 1.27, 10.47], [2.397, 2.764, 11.904], [10.206, 8.3, 17.458], [7.057, 4.287, 8.108], [8.798, 1.549, 16.343], [2.818, 5.676, 5.969], [5.484, 4.293, 8.453], [10.5, 9.934, 17.785], [4.62, 2.615, 6.196], [8.17, 0.663, 5.526], [8.886, 5.684, 6.992], [6.704, 8.839, 11.242], [8.446, 1.922, 13.32], [4.295, 6.714, 13.511], [1.88, 10.378, 6.441], [7.731, 7.569, 11.263], [7.865, 4.907, 12.468], [1.56, 4.117, 11.742], [4.791, 5.529, 7.659], [6.265, 0.049, 18.06], [3.102, 0.622, 13.146], [1.972, 9.331, 7.675], [1.638, 6.504, 6.72], [9.642, 5.942, 9.932], [0.14, 4.001, 12.517], [4.107, 4.097, 16.144], [9.27, 1.555, 6.391], [6.573, 7.714, 5.649], [7.519, 2.446, 10.822], [0.367, 1.914, 6.114], [4.869, 4.063, 5.464], [3.22, 4.878, 15.028], [4.868, 2.918, 7.797], [9.285, 6.987, 6.109], [3.149, 9.836, 8.667], [5.345, 0.997, 17.078], [9.59, 3.572, 8.436], [6.321, 9.27, 5.176], [3.583, 1.684, 12.029], [9.541, 9.507, 8.018], [1.688, 0.21, 10.546], [3.066, 2.214, 5.876], [2.5, 5.244, 12.415], [0.346, 6.641, 5.718], [4.782, 4.958, 19.648], [8.454, 4.768, 19.695], [10.073, 0.48, 20.109], [3.125, 0.69, 22.392], [8.759, 2.979, 18.875], [8.375, 9.781, 21.913], [4.922, 8.744, 19.922], [6.624, 7.376, 23.927], [0.114, 8.214, 14.222], [2.951, 9.999, 18.096], [6.836, 8.566, 20.295], [5.084, 1.125, 14.867], [10.125, 5.937, 22.403], [3.121, 4.563, 23.877], [8.378, 3.272, 23.5], [7.839, 0.209, 18.491], [4.876, 8.524, 23.497], [5.353, 0.282, 19.426], [1.376, 7.053, 22.111], [4.874, 1.808, 22.106], [4.875, 7.055, 22.109], [3.123, 9.813, 23.86], [3.928, 7.432, 16.43], [8.678, 9.199, 19.829], [0.032, 8.358, 20.217], [5.026, 6.934, 18.997], [3.042, 0.801, 15.609], [9.981, 7.735, 15.985], [10.123, 7.375, 23.926], [3.125, 5.936, 22.403], [7.864, 5.284, 17.802], [1.385, 6.595, 19.653], [6.654, 5.376, 20.302], [4.522, 3.053, 19.312], [6.624, 5.94, 22.4], [9.87, 1.402, 18.185], [10.129, 2.123, 23.92], [1.486, 9.381, 15.254], [8.375, 8.527, 23.498], [10.083, 5.754, 20.241], [8.38, 4.532, 21.92], [1.379, 1.807, 22.101], [1.37, 9.779, 21.913], [2.822, 8.258, 20.117], [6.627, 9.819, 23.869], [2.92, 0.634, 20.311], [4.88, 9.78, 21.914], [10.13, 4.565, 23.878], [3.663, 1.455, 18.612], [3.125, 2.12, 23.927], [9.896, 0.767, 11.187], [1.53, 4.927, 18.453], [4.87, 4.529, 21.921], [4.874, 3.272, 23.502], [4.944, 5.009, 17.239], [6.625, 4.566, 23.871], [1.491, 9.715, 19.693], [3.157, 9.236, 16.3], [5.691, 7.007, 17.056], [9.883, 6.737, 12.72], [8.374, 7.056, 22.109], [10.127, 0.688, 22.393], [6.625, 2.126, 23.923], [1.375, 8.523, 23.498], [6.625, 0.69, 22.395], [3.127, 7.373, 23.929], [10.124, 9.817, 23.868], [8.376, 1.807, 22.107], [8.844, 7.953, 18.264], [3.104, 5.707, 20.351], [1.378, 3.272, 23.499], [1.375, 4.528, 21.918], [0.258, 1.365, 14.613], [9.277, 4.932, 14.885], [0.088, 3.276, 16.992], [10.426, 8.633, 10.894], [9.144, 9.624, 14.205], [4.62, 9.453, 14.821], [9.427, 5.032, 13.188], [8.473, 3.822, 16.459], [6.918, 0.598, 14.822], [1.167, 7.735, 17.987], [1.688, 6.923, 14.229], [6.269, 3.774, 11.782], [8.801, 0.761, 14.687], [5.846, 8.994, 17.739], [1.462, 2.033, 18.56], [6.449, 7.303, 15.182], [9.402, 7.256, 11.057], [2.986, 3.228, 17.025], [7.385, 10.261, 11.482], [5.343, 8.02, 14.046], [1.699, 0.466, 14.325], [5.144, 3.105, 15.403], [8.316, 1.196, 11.727], [4.977, 2.159, 12.76]]}, "structure_after_r2SCAN": {"cell_angstrom": [10.5, 10.5, 29.0], "elements": "O O Si O O O O O O Si Si O Si Si Si O O O Si O O O Si O O O Si Si O O Si O O O Si O Si O O Si O O O O O Si O Si O Si Si O O Si Si Si O O O O O Si O O O O Si Si O O O O Hf Hf O Hf O O Hf O Hf O O Hf Hf O Hf O Hf O O O O O O Hf O O O O O Hf O Hf O O Hf Hf O O Hf O O O O O O O O O Hf O O O O Hf O O Hf Hf Hf O O Hf O Hf Hf O O O O O Hf O O O O O O O Ge Ce O O O Ce Ge O O O Ge O O Ge Ge O Ge O", "tags": "100001000111110101000100000111101001000111011101100111001001000100101010111212121111222121222211111122111121212122212122121122121111222222221122111111111111111111111111", "positions_angstrom": [[5.203, 4.329, 10.022], [2.27, 1.735, 8.261], [4.449, 5.534, 6.063], [8.019, 7.15, 5.071], [8.524, 3.012, 6.295], [1.115, 4.191, 10.099], [5.318, 6.712, 5.322], [0.569, 9.319, 8.511], [6.514, 10.289, 7.561], [2.725, 0.694, 9.478], [2.565, 5.916, 13.762], [5.936, 8.646, 9.71], [0.85, 3.247, 17.446], [0.48, 9.882, 11.341], [6.81, 8.898, 8.378], [5.612, 8.332, 12.407], [5.598, 1.404, 5.698], [8.348, 9.026, 8.981], [6.651, 0.181, 5.963], [6.735, 7.722, 7.269], [9.37, 0.597, 7.714], [0.864, 9.69, 12.896], [8.494, 4.187, 7.408], [1.124, 5.967, 8.186], [9.398, 8.479, 6.762], [2.342, 7.92, 7.04], [1.857, 1.486, 6.673], [0.118, 4.884, 9.05], [3.811, 1.294, 10.534], [2.166, 2.723, 11.953], [9.543, 7.949, 17.286], [7.057, 4.287, 8.108], [8.465, 1.209, 16.189], [2.818, 5.676, 5.969], [5.484, 4.293, 8.453], [9.904, 9.54, 17.694], [4.62, 2.615, 6.196], [8.17, 0.663, 5.526], [8.886, 5.684, 6.992], [6.591, 8.729, 11.227], [8.284, 1.794, 13.042], [3.932, 6.654, 13.346], [1.88, 10.378, 6.441], [7.802, 7.658, 11.223], [7.631, 4.807, 12.069], [1.29, 4.037, 11.704], [4.791, 5.529, 7.659], [5.683, -0.271, 17.93], [2.934, 0.692, 13.3], [1.972, 9.331, 7.675], [1.638, 6.504, 6.72], [9.578, 5.882, 9.846], [-0.173, 3.828, 12.376], [3.553, 3.879, 15.998], [9.27, 1.555, 6.391], [6.573, 7.714, 5.649], [7.59, 2.198, 10.461], [0.367, 1.914, 6.114], [4.869, 4.063, 5.464], [2.865, 4.711, 14.805], [4.868, 2.918, 7.797], [9.285, 6.987, 6.109], [3.149, 9.836, 8.667], [4.961, 0.764, 16.914], [9.59, 3.572, 8.436], [6.321, 9.27, 5.176], [3.377, 1.695, 12.087], [9.541, 9.507, 8.018], [1.645, 0.163, 10.564], [3.066, 2.214, 5.876], [2.059, 5.28, 12.337], [0.346, 6.641, 5.718], [4.026, 4.62, 19.392], [7.7, 4.396, 19.5], [9.382, 0.103, 19.96], [2.381, 0.302, 22.185], [8.107, 2.663, 18.608], [7.631, 9.394, 21.707], [4.093, 8.468, 19.664], [5.88, 6.989, 23.72], [-0.19, 8.114, 14.127], [2.6, 9.39, 18.035], [6.068, 8.272, 20.011], [4.721, 0.939, 14.801], [9.381, 5.55, 22.197], [2.377, 4.176, 23.67], [7.634, 2.885, 23.293], [7.256, -0.138, 18.35], [4.132, 8.137, 23.291], [4.716, 0.003, 19.242], [0.632, 6.666, 21.904], [4.13, 1.42, 21.9], [4.131, 6.668, 21.902], [2.379, 9.426, 23.653], [3.636, 7.05, 16.171], [7.943, 8.787, 19.666], [-0.718, 7.956, 20.039], [4.329, 6.653, 18.81], [2.724, 0.531, 15.746], [9.43, 7.563, 15.742], [9.379, 6.988, 23.719], [2.381, 5.549, 22.197], [7.091, 4.991, 17.58], [0.656, 6.175, 19.522], [5.899, 4.975, 20.073], [3.703, 2.692, 19.052], [5.88, 5.552, 22.194], [9.193, 0.991, 18.103], [9.385, 1.735, 23.713], [1.09, 9.24, 15.289], [7.631, 8.14, 23.292], [9.319, 5.362, 20.021], [7.636, 4.144, 21.714], [0.635, 1.42, 21.895], [0.626, 9.391, 21.706], [2.075, 7.847, 20.025], [5.883, 9.432, 23.663], [2.166, 0.29, 20.033], [4.136, 9.392, 21.707], [9.386, 4.178, 23.671], [2.985, 1.072, 18.316], [2.381, 1.732, 23.72], [9.715, 0.295, 10.956], [0.944, 4.547, 18.343], [4.126, 4.142, 21.714], [4.13, 2.885, 23.295], [4.321, 4.716, 17.182], [5.881, 4.178, 23.665], [0.792, 9.279, 19.537], [2.881, 8.825, 16.154], [5.368, 6.647, 17.018], [9.69, 6.539, 12.687], [7.63, 6.669, 21.902], [9.383, 0.3, 22.187], [5.881, 1.738, 23.716], [0.631, 8.135, 23.291], [5.881, 0.303, 22.188], [2.383, 6.986, 23.723], [9.38, 9.43, 23.662], [7.632, 1.42, 21.9], [8.111, 7.622, 17.987], [2.406, 5.355, 20.168], [0.634, 2.884, 23.293], [0.631, 4.14, 21.712], [-0.031, 1.267, 14.519], [8.602, 4.645, 14.635], [-0.577, 3.356, 16.679], [10.666, 8.331, 10.905], [8.856, 9.535, 13.892], [4.341, 9.239, 14.699], [9.082, 4.855, 13.007], [7.881, 3.506, 16.246], [6.612, 0.632, 14.572], [0.427, 7.273, 17.85], [1.414, 6.889, 14.273], [6.251, 3.357, 11.55], [8.478, 0.628, 14.464], [5.226, 8.721, 17.472], [0.743, 1.708, 18.122], [6.122, 7.006, 15.138], [9.41, 7.151, 11.009], [2.296, 3.039, 16.678], [6.991, 10.264, 11.468], [5.094, 7.786, 13.978], [1.407, 0.335, 14.408], [4.644, 2.879, 15.367], [8.231, 0.958, 11.495], [4.793, 2.16, 12.74]]}, "run_times": ["melt and quench of 2 cells with the learned potential PET-MAD, 64 runs (168 atoms): 2,099 to 6,248 s each on 4 vCPUs (AMD EPYC, Intel Xeon).", "r²SCAN relaxation, 127 runs (168 atoms): 336 to 10,335 s each on 16 vCPUs (AMD EPYC, Intel Xeon).", "HSE06 single point, 4 runs (168 atoms): 605 to 1,280 s each on 16 vCPUs (AMD EPYC, Intel Xeon)."]}